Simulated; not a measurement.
{"material": "amorphous SiO₂/largely crystalline HfO₂ with an oxide layer of 50% Sr and 50% V", "family": "dipole layers between amorphous silica and largely crystalline hafnia", "design": {"dopant": "V", "codopant": "Sr", "share": 50}, "added_cations_1e14_per_cm2": {"Sr": 3.63, "V": 3.63}, "method": "Learned potentials made this structure. NEP89 quenched the two films, and PET-MAD relaxed them, and then, with every mass set to 25 u, melted the middle of the stack at 5000 K, held it at 3200 K for 4.5 ps, cooled it to 1400 K in 9 ps and then to 100 K, and relaxed it. r²SCAN at 500 eV (PAW, Γ point, dipole correction) then relaxed it for up to 12 steps, towards 0.12 eV/Å. Atoms tagged 0 stayed where the potentials put them, and those tagged 2 moved as one body. The undoped stacks' and crystalline oxides' values were calculated beforehand in the DFT code, with the same PAW files. A threshold shift is the vacuum step of a blank, which is the same stack with a layer of HfO₂, less this stack's.", "check_against_measurements": "This method missed its check: for six elements, differences between mean shifts were 0.32 V off, where 0.25 was allowed and predicting no change gives 0.44. That supports a large change's direction, and not its size. The other quantities are unchecked. Measured with Sr alone, in other stacks: the most negative of five caps of unknown dose (Kirsch et al., Applied Physics Letters, 2008), whose shifts were 0.25 to 0.6 V in size (Sivasubramani et al., VLSI Symposium 2007). No measured shift was compared for V.", "limits": "There is no silicon channel, gate metal or fixed charge, and the layer was put at the interface by hand. The potentials have no explicit long-range electrostatics. PET-MAD's energies favour large dipoles more than r²SCAN's do, so it probably exaggerates differences between layers. The slab's free faces can set its gap. The melt's height is fixed by an assumed volume for each oxide, which the added thickness mostly repeats.", "note": "This is one small glass. Its step scatters from glass to glass by 0.6 to 1.2 V, depending on the layer, so only the mean of many is a prediction. A state's shares are as the DFT code divides it among the atoms, and another division would give other shares.", "zero_of_the_shifts": "The blank only adds HfO₂ to HfO₂, which should shift nothing, yet its vacuum step lies 0.26 ± 0.05 V from that of the stack with no layer, for an unknown cause. So the zero of these shifts is unsure by about that much, and those from the blank were mostly more negative than the measured ones.", "threshold_shift_of_all_cells_V": {"mean": -0.648, "standard_error": 0.08, "cells": 126, "mean_from_the_stack_with_no_layer": -0.387}, "r2SCAN": {"vacuum_step_hafnia_less_silica_eV": 0.04, "slab_gap_eV": 2.054, "highest_filled_state_shares": {"O": 0.95, "Si": 0.0, "Hf": 0.05, "Sr": 0.0, "V": 0.0}, "lowest_empty_state_shares": {"O": 0.28, "Si": 0.01, "Hf": 0.01, "Sr": 0.0, "V": 0.7}, "threshold_shift_V": -1.429, "largest_force_left_eV_per_angstrom": 0.8, "dopants": {"Sr": {"effective_coordination_number": 5.27, "oxygen_bond_angstrom": 2.555, "share_of_its_oxygens_on_Si": 0.24, "share_of_its_oxygens_on_Hf": 0.76}, "V": {"effective_coordination_number": 3.9, "oxygen_bond_angstrom": 1.721, "share_of_its_oxygens_on_Si": 0.35, "share_of_its_oxygens_on_Hf": 0.47}}, "Si_O_Si_bridges": 41, "oxygens_on_one_Si": 14, "O_O_bonds": 0}, "structure_from_the_learned_potentials": {"cell_angstrom": [10.5, 10.5, 30.0], "elements": "O O O Si O O Si Si O O O O O O Si O O Si Si O O O Si O O Si Si Si Si O O O Si Si O O O O O O O O O Si O Si O O O O O O Si Si Si O Si O Si O Si O O Si O Si Si O O O O O O O Hf O O O Hf O O O Hf O O O O Hf Hf Hf O Hf Hf Hf O Hf Hf O Hf O Hf Hf O O O Hf Hf O O O O O Hf O O O Hf O O O Hf Hf O Hf O Hf Hf O O O O O O O O O Hf O O O O O O O O O Sr O O Sr O O Sr V V O O O V Sr O O O O V O", "tags": "0010101110110011100001100000111101010111100011001100110001111111000011002121222112111212221121211121112122122111121222122221211111122211222212121111111111111111111111", "positions_angstrom": [[1.993, 1.491, 9.082], [4.124, 2.274, 7.685], [3.859, 7.841, 11.912], [9.264, 4.665, 6.161], [7.978, 8.251, 10.188], [5.684, 2.677, 5.654], [4.606, 10.383, 9.703], [4.209, 2.577, 11.105], [4.844, 1.436, 10.129], [8.797, 4.752, 7.715], [5.188, 3.746, 11.621], [0.324, 5.884, 10.025], [2.145, 7.383, 8.145], [10.11, 0.345, 8.837], [6.487, 4.611, 11.197], [1.693, 9.129, 12.675], [3.252, 3.419, 10.087], [0.971, 0.713, 8.074], [4.201, 2.12, 6.079], [4.209, 0.537, 5.717], [8.827, 8.846, 6.17], [3.607, 1.814, 12.405], [9.382, 1.364, 9.97], [0.707, 1.694, 6.792], [6.186, 9.282, 6.15], [2.077, 8.446, 6.912], [9.853, 7.606, 6.48], [4.667, 9.713, 6.538], [4.434, 0.953, 13.548], [3.573, 0.838, 14.906], [10.417, 1.522, 11.236], [6.751, 4.472, 9.589], [0.854, 7.152, 9.11], [4.385, 5.444, 17.993], [7.365, 2.613, 7.784], [7.608, 4.039, 12.169], [4.688, 10.034, 8.126], [4.723, 9.94, 13.07], [0.799, 6.482, 12.62], [1.379, 8.104, 10.364], [5.844, 1.702, 13.709], [10.065, 7.369, 8.106], [2.804, 2.816, 5.506], [7.881, 3.848, 8.702], [3.265, 9.862, 10.431], [5.072, 8.382, 12.905], [1.689, 9.894, 7.517], [1.978, 3.761, 7.783], [10.275, 4.261, 12.024], [6.315, 6.215, 11.236], [3.549, 8.567, 6.237], [7.71, 10.076, 8.174], [3.84, 1.285, 16.489], [10.265, 5.814, 11.559], [2.926, 2.761, 8.652], [8.186, 3.61, 5.487], [1.425, 3.113, 6.398], [5.918, 9.623, 10.236], [7.449, 9.719, 9.731], [8.148, 0.461, 10.505], [7.468, 7.34, 11.441], [3.232, 6.494, 18.519], [6.67, 8.264, 12.525], [2.559, 8.708, 11.322], [9.304, 6.249, 5.744], [7.235, 2.443, 6.162], [7.643, 9.903, 6.563], [7.726, 0.898, 5.871], [8.952, 2.898, 9.602], [0.966, 2.393, 13.646], [0.268, 4.088, 5.827], [0.856, 7.983, 5.929], [8.353, 4.918, 24.46], [7.272, 5.148, 20.473], [1.809, 3.166, 24.084], [2.012, 8.631, 19.81], [8.351, 1.419, 24.456], [0.337, 10.167, 22.699], [9.724, 8.416, 22.985], [6.69, 0.119, 19.284], [5.132, 2.24, 16.522], [0.335, 3.168, 22.697], [2.574, 6.824, 20.407], [1.295, 10.069, 17.488], [4.343, 5.12, 20.896], [3.06, 10.173, 22.501], [7.194, 7.982, 20.402], [1.81, 10.166, 24.086], [1.81, 6.665, 24.08], [7.06, 6.666, 24.088], [8.845, 6.558, 11.825], [3.452, 3.184, 20.271], [4.476, 8.418, 22.982], [0.3, 8.734, 18.758], [3.104, 8.418, 24.452], [8.294, 10.081, 20.299], [5.821, 6.548, 20.4], [7.695, 0.376, 16.393], [7.056, 3.166, 24.085], [1.866, 4.666, 20.43], [8.371, 3.315, 20.335], [9.022, 3.654, 17.113], [0.661, 1.417, 24.512], [10.104, 8.257, 14.611], [3.104, 4.916, 24.45], [9.723, 1.416, 22.985], [0.872, 1.396, 18.184], [5.912, 8.42, 24.513], [5.586, 3.165, 22.694], [4.594, 1.728, 20.881], [8.886, 1.442, 20.918], [10.098, 3.128, 19.119], [6.546, 1.228, 17.59], [3.062, 6.668, 22.496], [9.683, 8.491, 20.804], [5.588, 6.668, 22.698], [4.471, 1.416, 22.985], [0.663, 4.919, 24.51], [1.23, 4.581, 17.853], [8.311, 10.167, 22.501], [7.059, 10.167, 24.084], [9.722, 4.917, 22.985], [8.354, 8.416, 24.458], [7.089, 3.157, 13.932], [0.663, 8.414, 24.511], [8.794, 6.693, 20.106], [9.355, 6.801, 16.675], [0.602, 7.56, 17.09], [10.329, 2.239, 16.599], [4.087, 3.957, 18.496], [4.345, 7.968, 20.807], [8.31, 6.667, 22.502], [0.338, 6.666, 22.691], [5.911, 4.916, 24.509], [9.676, 4.852, 20.865], [2.159, 1.799, 19.625], [4.475, 4.916, 22.98], [5.91, 1.416, 24.511], [3.057, 3.162, 22.497], [3.102, 1.418, 24.46], [9.072, 5.424, 18.277], [8.308, 3.17, 22.5], [8.888, 7.924, 18.363], [5.59, 10.168, 22.692], [5.996, 4.966, 14.182], [9.865, 5.058, 15.835], [1.64, 3.91, 15.57], [7.584, 2.797, 18.496], [8.862, 2.1, 13.519], [9.655, 0.308, 15.24], [7.639, 3.312, 15.783], [7.213, 6.677, 15.887], [3.956, 10.211, 19.888], [5.745, 6.226, 15.232], [0.99, 7.834, 13.721], [2.444, 1.99, 16.89], [2.142, 7.32, 14.75], [0.499, 6.594, 19.635], [10.238, 2.615, 12.604], [2.992, 8.358, 16.765], [4.349, 0.017, 17.402], [5.744, 6.162, 18.463], [4.993, 7.595, 14.36], [9.834, 0.037, 18.996], [0.547, 4.771, 19.327], [4.424, 5.668, 16.332]]}, "structure_after_r2SCAN": {"cell_angstrom": [10.5, 10.5, 30.0], "elements": "O O O Si O O Si Si O O O O O O Si O O Si Si O O O Si O O Si Si Si Si O O O Si Si O O O O O O O O O Si O Si O O O O O O Si Si Si O Si O Si O Si O O Si O Si Si O O O O O O O Hf O O O Hf O O O Hf O O O O Hf Hf Hf O Hf Hf Hf O Hf Hf O Hf O Hf Hf O O O Hf Hf O O O O O Hf O O O Hf O O O Hf Hf O Hf O Hf Hf O O O O O O O O O Hf O O O O O O O O O Sr O O Sr O O Sr V V O O O V Sr O O O O V O", "tags": "0010101110110011100001100000111101010111100011001100110001111111000011002121222112111212221121211121112122122111121222122221211111122211222212121111111111111111111111", "positions_angstrom": [[1.993, 1.491, 9.082], [4.124, 2.274, 7.685], [3.969, 7.943, 11.832], [9.264, 4.665, 6.161], [8.057, 8.278, 10.141], [5.684, 2.677, 5.654], [4.663, 10.455, 9.687], [4.277, 2.681, 11.084], [4.912, 1.508, 10.122], [8.797, 4.752, 7.715], [5.161, 3.93, 11.572], [0.366, 5.916, 10.06], [2.145, 7.383, 8.145], [10.11, 0.345, 8.837], [6.553, 4.662, 11.245], [1.813, 9.245, 12.593], [3.262, 3.44, 10.064], [0.971, 0.713, 8.074], [4.201, 2.12, 6.079], [4.209, 0.537, 5.717], [8.827, 8.846, 6.17], [3.735, 1.961, 12.428], [9.407, 1.381, 9.989], [0.707, 1.694, 6.792], [6.186, 9.282, 6.15], [2.077, 8.446, 6.912], [9.853, 7.606, 6.48], [4.667, 9.713, 6.538], [4.724, 1.127, 13.451], [4.068, 1.064, 14.944], [10.434, 1.57, 11.245], [6.796, 4.472, 9.628], [0.854, 7.152, 9.11], [5.046, 6.25, 17.92], [7.365, 2.613, 7.784], [7.622, 4.049, 12.234], [4.688, 10.034, 8.126], [4.781, 10.108, 12.906], [0.922, 6.582, 12.657], [1.436, 8.13, 10.341], [6.179, 1.78, 13.398], [10.065, 7.369, 8.106], [2.804, 2.816, 5.506], [7.881, 3.848, 8.702], [3.295, 9.951, 10.365], [5.184, 8.563, 12.785], [1.689, 9.894, 7.517], [1.978, 3.761, 7.783], [10.351, 4.359, 12.074], [6.444, 6.276, 11.228], [3.549, 8.567, 6.237], [7.71, 10.076, 8.174], [4.418, 2.116, 16.204], [10.364, 5.902, 11.619], [2.926, 2.761, 8.652], [8.186, 3.61, 5.487], [1.425, 3.113, 6.398], [5.95, 9.656, 10.22], [7.487, 9.739, 9.733], [8.178, 0.472, 10.517], [7.581, 7.399, 11.423], [3.855, 7.301, 18.334], [6.783, 8.387, 12.436], [2.643, 8.772, 11.243], [9.304, 6.249, 5.744], [7.235, 2.443, 6.162], [7.643, 9.903, 6.563], [7.726, 0.898, 5.871], [8.97, 2.898, 9.578], [1.122, 2.483, 13.596], [0.268, 4.088, 5.827], [0.856, 7.983, 5.929], [9.01, 5.899, 24.292], [7.916, 6.13, 20.352], [2.466, 4.146, 23.916], [2.68, 9.518, 19.528], [9.008, 2.399, 24.287], [0.994, 11.147, 22.53], [10.381, 9.396, 22.817], [7.363, 1.134, 19.131], [5.718, 3.03, 15.755], [0.992, 4.148, 22.528], [3.213, 7.716, 20.235], [1.96, 10.97, 17.277], [4.949, 6.104, 20.713], [3.717, 11.154, 22.332], [7.845, 8.966, 20.243], [2.467, 11.147, 23.918], [2.467, 7.645, 23.911], [7.717, 7.646, 23.919], [8.964, 6.678, 11.871], [4.06, 4.104, 20.151], [5.133, 9.399, 22.814], [0.927, 9.632, 18.577], [3.761, 9.399, 24.284], [8.949, 11.068, 20.13], [6.471, 7.54, 20.249], [8.081, 1.09, 16.296], [7.714, 4.146, 23.916], [2.481, 5.598, 20.177], [9.018, 4.287, 20.192], [9.562, 4.466, 16.995], [1.318, 2.398, 24.344], [10.318, 8.624, 14.537], [3.761, 5.896, 24.282], [10.38, 2.397, 22.816], [1.534, 2.299, 17.981], [6.57, 9.4, 24.344], [6.243, 4.146, 22.526], [5.223, 2.669, 20.732], [9.595, 2.411, 20.736], [10.739, 4.054, 18.917], [7.062, 2.177, 17.41], [3.719, 7.648, 22.328], [10.348, 9.466, 20.606], [6.245, 7.648, 22.529], [5.128, 2.396, 22.816], [1.32, 5.9, 24.342], [1.838, 5.507, 17.579], [8.968, 11.147, 22.333], [7.716, 11.147, 23.916], [10.379, 5.897, 22.817], [9.011, 9.397, 24.29], [7.197, 3.338, 14.132], [1.32, 9.394, 24.342], [9.445, 7.634, 19.986], [9.854, 7.631, 16.548], [1.106, 8.518, 16.854], [10.888, 3.079, 16.448], [4.874, 4.732, 18.406], [4.973, 8.916, 20.622], [8.967, 7.647, 22.334], [0.995, 7.646, 22.522], [6.569, 5.897, 24.341], [10.346, 5.802, 20.7], [2.8, 2.729, 19.419], [5.132, 5.897, 22.812], [6.567, 2.396, 24.342], [3.714, 4.142, 22.329], [3.76, 2.398, 24.292], [9.708, 6.272, 18.172], [8.965, 4.15, 22.332], [9.471, 8.796, 18.191], [6.247, 11.148, 22.523], [6.47, 5.361, 14.166], [10.306, 5.849, 15.69], [1.996, 4.734, 15.241], [8.152, 3.729, 18.419], [9.038, 2.304, 13.631], [10.199, 0.904, 15.416], [8.154, 3.807, 15.798], [7.675, 7.308, 15.707], [4.561, 11.153, 19.75], [6.24, 6.724, 15.094], [1.151, 8.007, 13.681], [3.068, 2.915, 16.55], [2.333, 7.531, 14.699], [1.125, 7.528, 19.419], [10.343, 2.696, 12.617], [3.472, 9.099, 16.455], [5.123, 1.252, 17.413], [6.37, 7.064, 18.324], [5.16, 7.946, 14.3], [10.475, 0.964, 18.747], [1.154, 5.7, 19.058], [5.039, 6.236, 16.266]]}, "run_times": ["melt and quench of 2 cells with the learned potential PET-MAD, 64 runs (166 atoms): 2,007 to 5,670 s each on 4 vCPUs (AMD EPYC, Intel Xeon).", "r²SCAN relaxation, 128 runs (166 atoms): 115 to 1,144 s each on 16 vCPUs (AMD EPYC, Intel Xeon).", "HSE06 single point, 4 runs (166 atoms): 723 to 1,045 s each on 16 vCPUs (AMD EPYC, Intel Xeon)."]}